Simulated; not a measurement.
{"formula": "RbZnScF6", "space_group": "Imma", "property": "refractive index and optical absorption", "method": {"name": "r²SCAN by independent particles, moved to HSE06's gap, without excitons, local fields, phonons or spin–orbit coupling", "program": "dft", "known_error": "In our tests on 54 crystals with direct gaps over 1.2 eV, it missed the refractive index measured below the gap by 3% on average, while Abbe numbers were about a quarter too high, and absorption near the edge was often only half the measured."}, "notes": ["The onsets rest on HSE06's gap, which is too narrow in such halides, and leave out excitons, which lower a real edge and so take back part of that error. In our tests on five, that gap lay from 1.5 eV under the measured edge of absorption to 0.3 above it.", "The remaining notes are on the crystal's structure and ground state.", "The gap of a halide in r²SCAN is typically 25 to 35% too narrow, by our tests."], "values": {"refractive_index_at_long_wavelengths": 1.43, "electronic_permittivity": 2.04, "refractive_index_at_589_nm": 1.44, "refractive_index_at_589_nm_by_polarisation": {"along a": 1.45, "along b": 1.43, "along c": 1.44}, "birefringence_at_long_wavelengths": 0.02, "birefringence_at_589_nm": 0.021, "abbe_number": 83, "onset_of_direct_absorption_at_1_per_μm_eV": 7.49, "onset_above_band_gap_eV": 0.52, "onset_of_direct_absorption_at_10_per_μm_eV": 8.46, "direct_absorption_at_589_nm_per_μm": 0, "efficiency_of_an_ideal_solar_cell_0.5_μm_thick_by_direct_absorption_percent": 0.0}, "structure": {"cell": {"a": 7.302, "b": 7.626, "c": 10.705}, "sites": [["Rb", "4e", 0, 0.25, 0.5787], ["Zn", "4c", 0.25, 0.25, 0.25], ["Sc", "4a", 0, 0, 0], ["F", "4e", 0, 0.25, 0.3146], ["F", "4e", 0, 0.25, 0.9329], ["F", "16j", 0.2009, 0.0576, 0.12]], "relaxed_in": "r²SCAN", "starting_structure": "a calculated one from the Alexandria database"}, "ground_state": {"method": "r²SCAN", "program": "dft", "energy_above_hull_meV_per_atom": 31, "magnetic_order": "none"}, "notes_on_the_results": {"notes": ["Every transition is moved up by 1.61 eV, which makes the least direct gap 7.01 eV, as in HSE06. The band gap in HSE06 is 6.97 eV, and without phonons nothing is absorbed between the two.", "The transition across r²SCAN's least direct gap, at Γ, is forbidden or nearly so: its Kane energy 2|p|²/m is under 0.01 eV. The first transition at that point whose mean Kane energy is 1 eV or more lies 1.95 eV higher.", "Direct absorption that is under 1 per μm, but can still matter in a thick piece, begins at the least direct gap of 7.01 eV.", "Some polarisation reaches 1 per μm at 7.36 eV, and each has done so by 7.64 eV. But they don't all reach it at once until 8.15 eV. By axis, it is first reached at 7.45 eV along a, 7.36 eV along b and 7.64 eV along c.", "Up to 14 eV, the mean ε₂, smoothed by 0.1 eV, has 5 peaks, of which the lowest in energy and the most prominent are 0.37 at 8.6 eV, 2.1 at 9.8 eV, 1.8 at 10.9 eV and 1.6 at 12.4 eV."]}, "run_times": {"this_property": ["HSE06 single point with band energies (18 atoms, 16 k-points, bands at 3 k-points): 10 s on 16 vCPUs (AMD EPYC).", "r²SCAN single point with independent-particle optics (18 atoms, 72 k-points, 36-point k-mesh for the optics, 145 bands, k·p interpolation between the k-points): 2.2 min on 4 vCPUs (Intel Xeon).", "r²SCAN single point with independent-particle optics (18 atoms, 72 k-points, 1 k-point for the optics, 48 empty bands): 37 s on 4 vCPUs (Intel Xeon).", "Together these used 14 vCPU-minutes."]}}